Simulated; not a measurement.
{"material": "amorphous Al₀.₈Si₀.₂O₁.₆ on SiGe₃", "family": "amorphous insulators on silicon, germanium and other cubic channels", "design": {"channel": "SiGe3", "host": "Al", "guest": "Si", "share": 0.2, "nitrogen": 0}, "what": "one periodic stack of amorphous Al₀.₈Si₀.₂O₁.₆ and SiGe₃(001), with two interfaces", "formula": "Al44Ge64O104Si35", "method": "A stack is periodic, with two abrupt interfaces on SiGe₃(001), and has no native oxide, interlayer, hydrogen or fixed charge. The insulator has just enough extra anions to take the electrons of the faces' cut bonds. The channel is an unstrained, ordered cell of eight atoms, and not a random alloy. The insulator was melted and quenched between the faces by the learned potential PET-MAD, with every mass set to 25 u, under restraints that keep the channel whole, its back bonds free of anions, the anions apart and the film unpolarised. Then r²SCAN relaxed it for up to about eight steps at one k-point, with the channel's inner planes held, and lined up the two sides by the potentials at their atoms. The insulator's edges are medians over 6 cells of the glass alone, which PET-MAD quenched and r²SCAN relaxed. They are from PBE0 with 1/ε∞ of exact exchange, in one snapshot of PET-MAD's zero-point and 300 K vibrations. The channel's edges are HSE06's at r²SCAN's lattice, with the valence edge raised as spin–orbit coupling raises r²SCAN's. The code is our DFT code, but for the channel's lattice and spin–orbit shift and the glass's ε∞, which are VASP's.", "check_against_measurements": {"summary": "This method failed its check, against internal photoemission from one group on 12 channels and photoemission from seven groups on silicon. Between channels, a change in the insulator's conduction edge over the channel's valence edge was 0.68 eV off (root mean square), where 0.5 was allowed and predicting no change gives 0.70. A change of insulator was 0.69 eV off for electrons, against 0.64, and 0.87 for holes, against 0.92. Without silica, both were about twice as far off as predicting no change. Against internal photoemission, the conduction edges of insulators other than silica lay 0.5 eV too low on silicon, on average, and 0.5 eV too high on germanium. Barriers for holes were 0.7 eV too high on average, and Al₂O₃'s and HfO₂'s on silicon 0.9 to 2.3 eV too high. Nine of the alloy channels weren't compared, SiGe among them. The channel's gap, which the barrier for electrons subtracts, is unchecked, as are the density, the permittivity and the bonds.", "properties": {}}, "caveats": ["The potential feels no long-range field, and it sets where the ions near the interface end up, and so the interface's dipole. Melting eight pairs again in r²SCAN moved their mean barriers by up to 0.7 eV, and the standard errors leave that out.", "A stack has a gap if r²SCAN gives it over 0.3 eV at its one k-point. The others are averaged in, and the mean is unsound if they are the majority.", "By our own rule, a cell is partly crystallised if its cations' strongest Bragg peak is over half a perfect crystal's. Glassy ones have 0.15 to 0.4 of it, and some lie between.", "The hybrid's gaps of these glasses can miss those of real films by about 2 eV either way. Silica's is 9.9 eV against a measured 8.9 (Afanas'ev and Stesmans, 2000)."], "this_stack": {"electron_barrier_ev": 2.813, "hole_barrier_ev": 3.902, "r2scan_gap_at_one_k_point_ev": 0.47}, "mean_of_all_stacks": {"electron_barrier_ev": 2.854, "hole_barrier_ev": 3.862, "percent_with_a_gap": 100.0}, "partly_crystallised": false, "strongest_bragg_peak_of_the_cations": 0.201, "mean_atom_of_the_channel_faces": {"bonds_to_insulator_anions": 2.062, "bonds_to_insulator_cations": 0.0, "bonds_along_the_face": 0.0, "share_with_under_four_bonds": 0.062}, "largest_force_left_ev_angstrom": 0.041, "quench_ps": 14.1, "structure_from_learned_potential": {"lattice_angstrom": [[11.229, 0.0, 0.0], [0.0, 11.229, 0.0], [0.0, 0.0, 32.653]], "sites_fractional": [["Ge", 0.0001, 0.0042, 0.4218], ["Ge", 0.216, 0.2021, 0.4403], ["Ge", 0.0292, 0.5348, 0.4365], ["Ge", 0.27, 0.7859, 0.4311], ["Ge", 0.5113, 0.0051, 0.4278], ["Ge", 0.741, 0.2429, 0.4161], ["Ge", 0.4812, 0.4902, 0.432], ["Ge", 0.7863, 0.8038, 0.4323], ["Ge", 0.3688, 0.1262, 0.389], ["Ge", 0.3738, 0.6317, 0.3894], ["Ge", 0.8773, 0.1252, 0.378], ["Ge", 0.8777, 0.6331, 0.3921], ["Si", 0.1334, 0.3767, 0.3959], ["Si", 0.1333, 0.8812, 0.3839], ["Si", 0.6153, 0.3848, 0.3844], ["Si", 0.6401, 0.8869, 0.3851], ["Si", 0.2535, 0.0029, 0.3434], ["Si", 0.2503, 0.4985, 0.3481], ["Si", 0.7515, 0.0013, 0.3403], ["Si", 0.7507, 0.506, 0.3466], ["Ge", 0.0108, 0.2625, 0.3455], ["Ge", 0.0032, 0.7509, 0.3453], ["Ge", 0.4962, 0.2523, 0.3445], ["Ge", 0.5063, 0.7544, 0.3464], ["Ge", 0.1264, 0.1236, 0.3009], ["Ge", 0.3736, 0.3764, 0.3009], ["Ge", 0.1264, 0.6236, 0.3009], ["Ge", 0.3736, 0.8764, 0.3009], ["Ge", 0.6264, 0.1236, 0.3009], ["Ge", 0.8736, 0.3764, 0.3009], ["Ge", 0.6264, 0.6236, 0.3009], ["Ge", 0.8736, 0.8764, 0.3009], ["Ge", 0.0014, 0.9986, 0.257], ["Ge", 0.2486, 0.2514, 0.257], ["Ge", 0.0014, 0.4986, 0.257], ["Ge", 0.2486, 0.7514, 0.257], ["Ge", 0.5014, 0.9986, 0.257], ["Ge", 0.7486, 0.2514, 0.257], ["Ge", 0.5014, 0.4986, 0.257], ["Ge", 0.7486, 0.7514, 0.257], ["Ge", 0.3736, 0.1236, 0.214], ["Ge", 0.3736, 0.6236, 0.214], ["Ge", 0.8736, 0.1236, 0.214], ["Ge", 0.8736, 0.6236, 0.214], ["Si", 0.1264, 0.3764, 0.214], ["Si", 0.1264, 0.8764, 0.214], ["Si", 0.6264, 0.3764, 0.214], ["Si", 0.6264, 0.8764, 0.214], ["Si", 0.2486, 0.9986, 0.1719], ["Si", 0.2486, 0.4986, 0.1719], ["Si", 0.7486, 0.9986, 0.1719], ["Si", 0.7486, 0.4986, 0.1719], ["Ge", 0.0014, 0.2514, 0.1719], ["Ge", 0.0014, 0.7514, 0.1719], ["Ge", 0.5014, 0.2514, 0.1719], ["Ge", 0.5014, 0.7514, 0.1719], ["Ge", 0.1264, 0.1236, 0.129], ["Ge", 0.3736, 0.3764, 0.129], ["Ge", 0.1264, 0.6236, 0.129], ["Ge", 0.3736, 0.8764, 0.129], ["Ge", 0.6264, 0.1236, 0.129], ["Ge", 0.8736, 0.3764, 0.129], ["Ge", 0.6264, 0.6236, 0.129], ["Ge", 0.8736, 0.8764, 0.129], ["Ge", 0.9998, 0.0018, 0.0847], ["Ge", 0.253, 0.2459, 0.0885], ["Ge", 0.0002, 0.4976, 0.0834], ["Ge", 0.2469, 0.7539, 0.0839], ["Ge", 0.5005, 0.0018, 0.0855], ["Ge", 0.7498, 0.2538, 0.0817], ["Ge", 0.5019, 0.502, 0.0823], ["Ge", 0.7537, 0.7449, 0.0853], ["Ge", 0.3788, 0.1313, 0.0438], ["Ge", 0.3695, 0.6315, 0.039], ["Ge", 0.875, 0.1234, 0.0393], ["Ge", 0.8728, 0.6181, 0.038], ["Si", 0.1308, 0.3644, 0.0473], ["Si", 0.1313, 0.886, 0.0423], ["Si", 0.6306, 0.3809, 0.0373], ["Si", 0.6346, 0.8832, 0.0471], ["Si", 0.2456, 0.023, 0.0016], ["Si", 0.2697, 0.466, 0.0076], ["Si", 0.7665, 0.9762, 0.0015], ["Si", 0.7112, 0.5398, 0.993], ["Ge", 0.0322, 0.2247, 0.9994], ["Ge", 0.9841, 0.7757, 0.0024], ["Ge", 0.4903, 0.2632, 0.9951], ["Ge", 0.5254, 0.7599, 0.9988], ["O", 0.3626, 0.415, 0.4569], ["O", 0.2734, 0.5406, 0.7457], ["O", 0.4889, 0.5178, 0.64], ["O", 0.6812, 0.018, 0.9645], ["Si", 0.5279, 0.946, 0.6779], ["Al", 0.3874, 0.3321, 0.5017], ["O", 0.4488, 0.3024, 0.6417], ["O", 0.0759, 0.4181, 0.8898], ["O", 0.1421, 0.3728, 0.537], ["O", 0.6171, 0.1357, 0.8265], ["O", 0.9729, 0.4922, 0.4845], ["O", 0.6967, 0.7815, 0.4747], ["Si", 0.1631, 0.8813, 0.7747], ["Si", 0.3484, 0.6671, 0.8924], ["O", 0.3094, 0.7874, 0.9154], ["O", 0.1275, 0.6535, 0.4531], ["Al", 0.392, 0.6565, 0.5542], ["O", 0.8499, 0.7484, 0.8859], ["O", 0.2264, 0.9357, 0.6218], ["O", 0.9268, 0.005, 0.8296], ["O", 0.6869, 0.5904, 0.5331], ["O", 0.8334, 0.725, 0.7283], ["Al", 0.4147, 0.4256, 0.7616], ["O", 0.504, 0.3153, 0.7903], ["Al", 0.9198, 0.218, 0.6401], ["O", 0.4446, 0.544, 0.7974], ["O", 0.997, 0.9167, 0.894], ["O", 0.9882, 0.2767, 0.9521], ["O", 0.9073, 0.3721, 0.6632], ["Al", 0.579, 0.5554, 0.8257], ["O", 0.0425, 0.6732, 0.8647], ["O", 0.4894, 0.9769, 0.8954], ["O", 0.7011, 0.1188, 0.5302], ["O", 0.8638, 0.7166, 0.589], ["O", 0.098, 0.098, 0.4521], ["Al", 0.1473, 0.0698, 0.6128], ["Al", 0.1509, 0.7081, 0.5038], ["O", 0.0192, 0.1027, 0.6369], ["O", 0.8183, 0.813, 0.8149], ["O", 0.7768, 0.3353, 0.8054], ["O", 0.188, 0.5316, 0.8153], ["O", 0.8592, 0.5102, 0.8392], ["Al", 0.1806, 0.5006, 0.5654], ["Al", 0.3734, 0.2262, 0.8008], ["Al", 0.3064, 0.6308, 0.7994], ["O", 0.0246, 0.3898, 0.7721], ["O", 0.8395, 0.3136, 0.8843], ["Al", 0.6179, 0.9358, 0.9251], ["Al", 0.8974, 0.6668, 0.8387], ["O", 0.6437, 0.1408, 0.4421], ["O", 0.3176, 0.1421, 0.6954], ["O", 0.6614, 0.364, 0.6659], ["O", 0.7999, 0.465, 0.7372], ["Si", 0.0602, 0.2692, 0.5548], ["O", 0.5461, 0.8134, 0.6659], ["O", 0.0352, 0.5486, 0.5867], ["O", 0.6657, 0.6322, 0.7851], ["O", 0.1303, 0.1407, 0.5585], ["O", 0.4783, 0.4075, 0.7153], ["Al", 0.7389, 0.6305, 0.582], ["Al", 0.3407, 0.9384, 0.9141], ["O", 0.1379, 0.1092, 0.9863], ["O", 0.5426, 0.3032, 0.4989], ["Al", 0.9965, 0.764, 0.9073], ["O", 0.6303, 0.6012, 0.6939], ["Si", 0.3332, 0.0445, 0.7313], ["O", 0.2317, 0.0341, 0.8915], ["O", 0.4053, 0.8793, 0.4421], ["O", 0.2791, 0.7224, 0.6753], ["Al", 0.2197, 0.6669, 0.7182], ["Al", 0.8804, 0.3727, 0.4929], ["O", 0.0129, 0.314, 0.5999], ["Al", 0.1691, 0.4345, 0.7729], ["O", 0.5922, 0.7872, 0.9446], ["O", 0.6439, 0.0287, 0.6899], ["O", 0.0331, 0.7392, 0.5346], ["O", 0.4584, 0.5131, 0.5435], ["O", 0.5736, 0.8883, 0.8117], ["O", 0.2494, 0.8228, 0.4868], ["O", 0.2911, 0.4881, 0.6004], ["O", 0.8472, 0.3125, 0.4466], ["O", 0.3554, 0.7739, 0.5924], ["O", 0.2354, 0.7533, 0.7687], ["O", 0.3128, 0.2166, 0.8488], ["Si", 0.7728, 0.3947, 0.8518], ["O", 0.5735, 0.546, 0.4713], ["Al", 0.6058, 0.6803, 0.4988], ["Al", 0.9456, 0.4511, 0.6172], ["Al", 0.2292, 0.7763, 0.6296], ["O", 0.7056, 0.5555, 0.9439], ["O", 0.2891, 0.2044, 0.4903], ["Al", 0.5981, 0.1531, 0.4942], ["O", 0.381, 0.3847, 0.9936], ["O", 0.4649, 0.6044, 0.9113], ["O", 0.2871, 0.3346, 0.7743], ["O", 0.695, 0.2209, 0.7396], ["O", 0.3718, 0.095, 0.7749], ["Al", 0.5626, 0.6642, 0.6515], ["Si", 0.517, 0.4067, 0.6695], ["O", 0.2496, 0.5544, 0.8967], ["O", 0.3473, 0.7006, 0.8446], ["O", 0.1805, 0.4897, 0.9704], ["O", 0.6276, 0.6779, 0.8588], ["Al", 0.851, 0.9044, 0.8664], ["O", 0.4352, 0.9532, 0.7156], ["Al", 0.126, 0.5444, 0.8627], ["O", 0.4633, 0.0162, 0.6368], ["O", 0.7559, 0.3687, 0.5251], ["Al", 0.3846, 0.1614, 0.6483], ["O", 0.208, 0.9685, 0.739], ["O", 0.1551, 0.9372, 0.8191], ["Si", 0.227, 0.1804, 0.885], ["O", 0.5013, 0.0253, 0.484], ["O", 0.3586, 0.9973, 0.5463], ["Al", 0.5839, 0.0009, 0.8469], ["O", 0.6106, 0.6824, 0.6023], ["O", 0.799, 0.4921, 0.604], ["Si", 0.7446, 0.0994, 0.7158], ["Al", 0.9852, 0.2895, 0.8994], ["Al", 0.6621, 0.7686, 0.8146], ["O", 0.332, 0.9724, 0.9667], ["O", 0.6187, 0.6359, 0.0122], ["Al", 0.6125, 0.649, 0.9132], ["Al", 0.8868, 0.9341, 0.7835], ["Al", 0.2943, 0.154, 0.5497], ["O", 0.7954, 0.2393, 0.6029], ["O", 0.8665, 0.8795, 0.9866], ["Al", 0.3692, 0.937, 0.5973], ["O", 0.9399, 0.2512, 0.5269], ["O", 0.5886, 0.3769, 0.58], ["O", 0.0652, 0.6541, 0.7168], ["O", 0.0859, 0.749, 0.6154], ["O", 0.0776, 0.174, 0.8736], ["Al", 0.6086, 0.4432, 0.5279], ["O", 0.6383, 0.4417, 0.8566], ["O", 0.0367, 0.7243, 0.9554], ["Al", 0.7864, 0.3407, 0.701], ["O", 0.7094, 0.9535, 0.8813], ["O", 0.8139, 0.0131, 0.7468], ["O", 0.2421, 0.619, 0.535], ["Al", 0.2028, 0.4211, 0.9242], ["O", 0.3709, 0.2923, 0.5543], ["Al", 0.7889, 0.2269, 0.5487], ["Al", 0.6455, 0.2451, 0.7913], ["Al", 0.428, 0.414, 0.5906], ["Si", 0.9645, 0.7062, 0.7453], ["Si", 0.0009, 0.6998, 0.5805], ["Al", 0.8904, 0.4544, 0.783], ["Al", 0.706, 0.368, 0.6132], ["Al", 0.0741, 0.0105, 0.8583], ["O", 0.2881, 0.1438, 0.6074], ["O", 0.4719, 0.7572, 0.5178], ["O", 0.9021, 0.9052, 0.4493], ["O", 0.9466, 0.6234, 0.7866], ["O", 0.8302, 0.1815, 0.6859], ["O", 0.247, 0.2731, 0.9219], ["Al", 0.4, 0.8979, 0.5], ["O", 0.014, 0.8439, 0.7636], ["Al", 0.7246, 0.6108, 0.7331]]}, "structure_after_r2scan": {"lattice_angstrom": [[11.229, 0.0, 0.0], [0.0, 11.229, 0.0], [0.0, 0.0, 32.653]], "sites_fractional": [["Ge", 0.9954, 0.9982, 0.4204], ["Ge", 0.2105, 0.1954, 0.4378], ["Ge", 0.0253, 0.5277, 0.4356], ["Ge", 0.2648, 0.7785, 0.4296], ["Ge", 0.5053, 0.9973, 0.4256], ["Ge", 0.7377, 0.2394, 0.415], ["Ge", 0.4789, 0.4825, 0.4311], ["Ge", 0.7831, 0.7978, 0.4304], ["Ge", 0.3651, 0.1214, 0.3883], ["Ge", 0.3726, 0.6271, 0.3895], ["Ge", 0.8742, 0.1225, 0.3774], ["Ge", 0.8758, 0.628, 0.3917], ["Si", 0.1303, 0.3723, 0.396], ["Si", 0.13, 0.8772, 0.3833], ["Si", 0.6134, 0.3809, 0.3839], ["Si", 0.6387, 0.8833, 0.3844], ["Si", 0.2507, 0.9994, 0.3426], ["Si", 0.2487, 0.4953, 0.3476], ["Si", 0.749, 0.9989, 0.3396], ["Si", 0.7487, 0.5034, 0.3459], ["Ge", 0.0093, 0.2601, 0.3449], ["Ge", 0.0004, 0.7475, 0.3447], ["Ge", 0.4939, 0.249, 0.344], ["Ge", 0.5045, 0.7521, 0.3458], ["Ge", 0.1264, 0.1236, 0.3009], ["Ge", 0.3736, 0.3764, 0.3009], ["Ge", 0.1264, 0.6236, 0.3009], ["Ge", 0.3736, 0.8764, 0.3009], ["Ge", 0.6264, 0.1236, 0.3009], ["Ge", 0.8736, 0.3764, 0.3009], ["Ge", 0.6264, 0.6236, 0.3009], ["Ge", 0.8736, 0.8764, 0.3009], ["Ge", 0.0014, 0.9986, 0.257], ["Ge", 0.2486, 0.2514, 0.257], ["Ge", 0.0014, 0.4986, 0.257], ["Ge", 0.2486, 0.7514, 0.257], ["Ge", 0.5014, 0.9986, 0.257], ["Ge", 0.7486, 0.2514, 0.257], ["Ge", 0.5014, 0.4986, 0.257], ["Ge", 0.7486, 0.7514, 0.257], ["Ge", 0.3736, 0.1236, 0.214], ["Ge", 0.3736, 0.6236, 0.214], ["Ge", 0.8736, 0.1236, 0.214], ["Ge", 0.8736, 0.6236, 0.214], ["Si", 0.1264, 0.3764, 0.214], ["Si", 0.1264, 0.8764, 0.214], ["Si", 0.6264, 0.3764, 0.214], ["Si", 0.6264, 0.8764, 0.214], ["Si", 0.2486, 0.9986, 0.1719], ["Si", 0.2486, 0.4986, 0.1719], ["Si", 0.7486, 0.9986, 0.1719], ["Si", 0.7486, 0.4986, 0.1719], ["Ge", 0.0014, 0.2514, 0.1719], ["Ge", 0.0014, 0.7514, 0.1719], ["Ge", 0.5014, 0.2514, 0.1719], ["Ge", 0.5014, 0.7514, 0.1719], ["Ge", 0.1264, 0.1236, 0.129], ["Ge", 0.3736, 0.3764, 0.129], ["Ge", 0.1264, 0.6236, 0.129], ["Ge", 0.3736, 0.8764, 0.129], ["Ge", 0.6264, 0.1236, 0.129], ["Ge", 0.8736, 0.3764, 0.129], ["Ge", 0.6264, 0.6236, 0.129], ["Ge", 0.8736, 0.8764, 0.129], ["Ge", 0.999, 0.0018, 0.0842], ["Ge", 0.2496, 0.2484, 0.0885], ["Ge", 0.9988, 0.4976, 0.0834], ["Ge", 0.2458, 0.7534, 0.0837], ["Ge", 0.503, 0.9986, 0.0864], ["Ge", 0.7529, 0.2506, 0.0827], ["Ge", 0.4984, 0.505, 0.0822], ["Ge", 0.752, 0.7446, 0.0847], ["Ge", 0.3687, 0.1165, 0.0451], ["Ge", 0.3634, 0.6303, 0.0369], ["Ge", 0.8728, 0.1215, 0.0377], ["Ge", 0.8733, 0.6197, 0.0365], ["Si", 0.1264, 0.3639, 0.0459], ["Si", 0.1277, 0.883, 0.0411], ["Si", 0.6424, 0.3866, 0.0387], ["Si", 0.6337, 0.8824, 0.0457], ["Si", 0.2368, 0.0177, 0.9992], ["Si", 0.2643, 0.4643, 0.0063], ["Si", 0.7633, 0.9742, 0.9998], ["Si", 0.7124, 0.5438, 0.9915], ["Ge", 0.0293, 0.2237, 0.9982], ["Ge", 0.9811, 0.7766, 0.0006], ["Ge", 0.4769, 0.2792, 0.0158], ["Ge", 0.5218, 0.7573, 0.9987], ["O", 0.3594, 0.4058, 0.455], ["O", 0.2663, 0.5307, 0.744], ["O", 0.4812, 0.5048, 0.6379], ["O", 0.6764, 0.015, 0.9627], ["Si", 0.5178, 0.9323, 0.6766], ["Al", 0.3839, 0.3183, 0.4989], ["O", 0.4448, 0.2873, 0.6397], ["O", 0.0683, 0.4106, 0.8872], ["O", 0.1363, 0.3615, 0.534], ["O", 0.6093, 0.1256, 0.8246], ["O", 0.9681, 0.4874, 0.4837], ["O", 0.6919, 0.7716, 0.4723], ["Si", 0.153, 0.8704, 0.7732], ["Si", 0.3403, 0.6602, 0.8905], ["O", 0.2989, 0.7815, 0.9127], ["O", 0.1253, 0.6453, 0.4519], ["Al", 0.3895, 0.6497, 0.552], ["O", 0.8411, 0.74, 0.8843], ["O", 0.2182, 0.9233, 0.6187], ["O", 0.9174, 0.9951, 0.8275], ["O", 0.6838, 0.5809, 0.5325], ["O", 0.825, 0.712, 0.726], ["Al", 0.405, 0.4154, 0.7592], ["O", 0.4946, 0.3036, 0.7877], ["Al", 0.9129, 0.2043, 0.6383], ["O", 0.437, 0.5325, 0.7953], ["O", 0.9881, 0.9085, 0.892], ["O", 0.9844, 0.2734, 0.9504], ["O", 0.9017, 0.358, 0.6616], ["Al", 0.5702, 0.5445, 0.8241], ["O", 0.0332, 0.665, 0.8627], ["O", 0.4819, 0.9701, 0.894], ["O", 0.6977, 0.1087, 0.5278], ["O", 0.8603, 0.7044, 0.5878], ["O", 0.0924, 0.0933, 0.4503], ["Al", 0.1415, 0.0587, 0.6101], ["Al", 0.1486, 0.6963, 0.5029], ["O", 0.0144, 0.091, 0.6349], ["O", 0.8089, 0.8025, 0.8132], ["O", 0.7669, 0.3256, 0.8037], ["O", 0.18, 0.5224, 0.8131], ["O", 0.8486, 0.5003, 0.8375], ["Al", 0.176, 0.4859, 0.5641], ["Al", 0.3637, 0.2151, 0.7978], ["Al", 0.2998, 0.6202, 0.7974], ["O", 0.0161, 0.3801, 0.7705], ["O", 0.8314, 0.3039, 0.8825], ["Al", 0.6114, 0.9312, 0.924], ["Al", 0.8874, 0.657, 0.8373], ["O", 0.6407, 0.1349, 0.44], ["O", 0.3059, 0.1269, 0.6922], ["O", 0.6547, 0.3525, 0.6642], ["O", 0.7921, 0.4531, 0.7354], ["Si", 0.0552, 0.2583, 0.5525], ["O", 0.5402, 0.7998, 0.6654], ["O", 0.0295, 0.5345, 0.5846], ["O", 0.6571, 0.6218, 0.7836], ["O", 0.1253, 0.1296, 0.5561], ["O", 0.4677, 0.3931, 0.713], ["Al", 0.7353, 0.6191, 0.5815], ["Al", 0.3328, 0.932, 0.9122], ["O", 0.1357, 0.1099, 0.984], ["O", 0.5391, 0.2942, 0.4964], ["Al", 0.9879, 0.7559, 0.9056], ["O", 0.6202, 0.5871, 0.693], ["Si", 0.3218, 0.0314, 0.7287], ["O", 0.2226, 0.0259, 0.8895], ["O", 0.4013, 0.8705, 0.4403], ["O", 0.2734, 0.7136, 0.6743], ["Al", 0.2119, 0.6573, 0.7168], ["Al", 0.8768, 0.3667, 0.4921], ["O", 0.008, 0.3014, 0.5978], ["Al", 0.1604, 0.425, 0.7708], ["O", 0.5847, 0.7831, 0.9437], ["O", 0.6309, 0.0186, 0.6891], ["O", 0.0312, 0.7281, 0.5339], ["O", 0.453, 0.5051, 0.5437], ["O", 0.565, 0.8787, 0.8104], ["O", 0.2474, 0.8109, 0.4856], ["O", 0.2795, 0.4587, 0.6002], ["O", 0.8442, 0.3108, 0.445], ["O", 0.3512, 0.763, 0.591], ["O", 0.2264, 0.7433, 0.7674], ["O", 0.3023, 0.2048, 0.8455], ["Si", 0.763, 0.3846, 0.8502], ["O", 0.5699, 0.535, 0.4716], ["Al", 0.6048, 0.6709, 0.4979], ["Al", 0.94, 0.4371, 0.6153], ["Al", 0.2243, 0.7652, 0.6282], ["O", 0.7026, 0.5543, 0.9423], ["O", 0.2853, 0.1923, 0.4877], ["Al", 0.5949, 0.1442, 0.492], ["O", 0.3768, 0.3787, 0.992], ["O", 0.4563, 0.6002, 0.911], ["O", 0.2775, 0.324, 0.7718], ["O", 0.6882, 0.2101, 0.738], ["O", 0.3629, 0.0841, 0.7717], ["Al", 0.5554, 0.6508, 0.6505], ["Si", 0.5097, 0.3937, 0.6676], ["O", 0.242, 0.5472, 0.8938], ["O", 0.3423, 0.6904, 0.8424], ["O", 0.1814, 0.4842, 0.9674], ["O", 0.6185, 0.6675, 0.8573], ["Al", 0.8426, 0.8955, 0.8646], ["O", 0.422, 0.9377, 0.7134], ["Al", 0.1177, 0.5371, 0.8604], ["O", 0.4549, 0.0018, 0.6352], ["O", 0.751, 0.3592, 0.5235], ["Al", 0.3778, 0.1481, 0.6462], ["O", 0.196, 0.9575, 0.7372], ["O", 0.1455, 0.9271, 0.8175], ["Si", 0.2181, 0.1718, 0.8825], ["O", 0.4981, 0.0165, 0.4818], ["O", 0.3534, 0.9852, 0.5437], ["Al", 0.5754, 0.9917, 0.8455], ["O", 0.6078, 0.6711, 0.6021], ["O", 0.7933, 0.4796, 0.6031], ["Si", 0.735, 0.0877, 0.714], ["Al", 0.9776, 0.2825, 0.8976], ["Al", 0.6523, 0.7583, 0.8131], ["O", 0.3254, 0.9697, 0.9646], ["O", 0.6113, 0.6304, 0.0097], ["Al", 0.6041, 0.6447, 0.912], ["Al", 0.8774, 0.9231, 0.7817], ["Al", 0.2898, 0.1424, 0.5469], ["O", 0.7896, 0.2281, 0.6009], ["O", 0.863, 0.8786, 0.984], ["Al", 0.362, 0.9268, 0.595], ["O", 0.9346, 0.2415, 0.5248], ["O", 0.583, 0.3647, 0.5781], ["O", 0.0576, 0.6433, 0.7157], ["O", 0.0825, 0.7326, 0.6145], ["O", 0.0684, 0.1658, 0.8715], ["Al", 0.6035, 0.4344, 0.5265], ["O", 0.6282, 0.4306, 0.8551], ["O", 0.03, 0.7195, 0.9538], ["Al", 0.7794, 0.3283, 0.6992], ["O", 0.7012, 0.9453, 0.8797], ["O", 0.8046, 0.0002, 0.7446], ["O", 0.2389, 0.607, 0.5349], ["Al", 0.1961, 0.4138, 0.9214], ["O", 0.3681, 0.2792, 0.5514], ["Al", 0.7843, 0.2167, 0.5467], ["Al", 0.6364, 0.2349, 0.7895], ["Al", 0.4217, 0.4002, 0.5887], ["Si", 0.9556, 0.695, 0.7438], ["Si", 0.9973, 0.6856, 0.5793], ["Al", 0.8816, 0.4441, 0.7815], ["Al", 0.6995, 0.3557, 0.6114], ["Al", 0.0642, 0.0019, 0.8562], ["O", 0.2844, 0.1292, 0.6044], ["O", 0.4698, 0.7481, 0.516], ["O", 0.899, 0.8978, 0.4477], ["O", 0.9367, 0.613, 0.7851], ["O", 0.8204, 0.1678, 0.6835], ["O", 0.2404, 0.2661, 0.9187], ["Al", 0.3976, 0.8884, 0.4979], ["O", 0.0045, 0.8326, 0.762], ["Al", 0.7161, 0.5986, 0.7317]]}, "definitions": "The barrier for holes is the channel's valence edge less the insulator's, and that for electrons is the insulator's conduction edge less the channel's. By our own rule, the glass's valence edge passes over one filled level for every 20 anions, which in oxides usually puts it 0.2 to 0.7 eV under the highest, and with nitrogen can put it further. Its conduction edge passes over up to as many empty levels that are spread over fewer than ten atoms.", "run_times": ["r²SCAN and HSE06 on the channel's crystal in our DFT code (8 atoms): 227 s on 16 vCPUs (AMD EPYC).", "melt, quench and vibrations of the glass with PET-MAD, 6 runs (117 atoms): 1,820 to 1,961 s each on 4 vCPUs (AMD EPYC).", "r²SCAN relaxation of the glass in our DFT code, 6 runs (117 atoms): 81 to 266 s each on 16 vCPUs (AMD EPYC).", "levels of the glass in our DFT code, once with HSE06 and twice with dielectric-dependent PBE0, 6 runs (117 atoms): 115 to 319 s each on 16 vCPUs (AMD EPYC).", "melt and quench of the insulator on the channel with PET-MAD, 10 runs (247 atoms): 513 to 1,923 s each on 16 vCPUs (AMD EPYC, Intel Xeon).", "r²SCAN relaxation of the stack in our DFT code, 10 runs (247 atoms): 156 to 688 s each on 16 vCPUs (AMD EPYC, Intel Xeon)."]}